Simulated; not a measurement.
{"formula": "Ca4Al6O13", "space_group": "I-43m", "property": "elastic stiffness", "method": {"name": "r²SCAN, from the stresses under strains of about 1% with the atoms relaxed, at 0 K", "program": "dft", "known_error": "In our tests of r²SCAN on semiconductors and insulators without moments, the bulk modulus was typically 6% from the measured one (167 crystals), and the shear modulus 4%, mostly too high (57)."}, "notes": ["The constants are the independent ones, in Voigt's notation.", "The first three moduli are a polycrystal's, as Hill's means of Reuss's and Voigt's bounds, and they give the sound speeds and the Debye temperature. The hydrostatic bulk modulus is a single crystal's, in the limit of zero pressure. The minimum conductivity is Cahill's estimate of what vibrations alone would carry in the same solid fully disordered, at high temperature, and isn't the crystal's.", "An elastically stable crystal can still have unstable vibrations.", "The remaining notes are on the crystal's structure and ground state.", "The gap in r²SCAN is typically 20 to 30% too narrow, by our tests."], "caution": "The crystal's structure or ground state is in some doubt; see the notes after the results.", "structure": {"cell": {"a": 8.794}, "sites": [["Ca", "8c", 0.1538, 0.1538, 0.1538], ["Al", "12d", 0.25, 0.5, 0], ["O", "2a", 0, 0, 0], ["O", "24g", 0.1396, 0.1396, 0.41]], "relaxed_in": "r²SCAN", "starting_structure": "a calculated one from the Materials Project"}, "values": {"bulk_modulus_GPa": 101, "shear_modulus_GPa": 35.3, "young_modulus_GPa": 94.9, "poisson_ratio": 0.34, "elastically_stable": true, "elastic_constants_GPa": {"C11": 141, "C12": 80.9, "C44": 39.4}, "density_g_per_cm3": 2.59, "hydrostatic_bulk_modulus_GPa": 101, "bulk_modulus_bounds_GPa": [101, 101], "shear_modulus_bounds_GPa": [35.0, 35.6], "universal_anisotropy_index": 0.09, "bulk_over_shear_modulus": 2.86, "young_moduli_along_x_y_z_GPa": [81.8, 81.8, 81.8], "linear_compressibilities_along_x_y_z_per_TPa": [3.3, 3.3, 3.3], "longitudinal_sound_speed_km_per_s": 7.56, "transverse_sound_speed_km_per_s": 3.69, "mean_sound_speed_km_per_s": 4.15, "debye_temperature_K": 503, "minimum_lattice_thermal_conductivity_W_per_m_K": 1.4}, "measured": ["Measured: density 2.5 g/cm³ (sodalite type, single crystal, directly measured density)."], "ground_state": {"method": "r²SCAN", "program": "dft", "energy_above_hull_meV_per_atom": 38, "magnetic_order": "none"}, "notes_on_the_results": {"notes": ["The remaining notes are on the crystal's structure and ground state.", "Learned potentials relaxed some other structures of this formula and put them higher, and DFT didn't calculate them, so one may still be lower."]}, "run_times": {"this_property": ["r²SCAN relaxation in a fixed cell for the elastic constants, 3 runs (23 atoms, 4×4×4 k-mesh): from 16 s (3 steps) to 71 s (6 steps) on 16 vCPUs, summing to 2.5 min."]}}